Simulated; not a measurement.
{"formula": "Ba3(BO3)As", "space_group": "P6_3/mmc", "property": "point defect", "of": {"defect": "Be on B's site"}, "method": {"name": "HSE06 supercell at one k-point, with the atoms held where r²SCAN left them after a search in PBEsol, and corrected for its size", "program": "VASP 6.6.1, with our DFT code for the band gap and the permittivities, and pydefect 0.10.1 for the correction", "known_error": "Only two deep acceptors' levels were checked, which were 0.06 and 0.13 eV deeper than measured."}, "notes": ["Charges from +1 to −1 were calculated, in a supercell of 48 atoms whose images lie 9.6 Å apart. There, at one mean-value k-point, away from Γ, VASP relaxed six defect structures with PBEsol, and then, with r²SCAN, the best at each charge that the defect held. A relaxation stops, often at its first step in the second functional, once it is predicted to gain under 4 meV more in the first or 8 meV in the second, and that gain is counted. One that runs out of steps may have up to 50 meV left. The size correction (after Kumagai and Oba) uses a static permittivity of 13.6 to 15.2 by axis.", "Only the nearest neighbours are listed, so longer bonds may be left out.", "A shallow level's depth isn't the hybrid's own, since the model takes its mass and permittivity from the study in r²SCAN.", "The remaining notes are on the crystal's structure and ground state.", "The gap in r²SCAN is typically 20 to 30% too narrow, by our tests."], "caution": "Some of these results are doubtful; see the notes after them.", "structure": {"cell": {"a": 5.534, "c": 13.914}, "sites": [["Ba", "2b", 0, 0, 0.25], ["Ba", "4f", "1/3", "2/3", 0.6021], ["B", "2c", "1/3", "2/3", 0.25], ["As", "2a", 0, 0, 0], ["O", "6h", 0.4782, 0.9564, 0.25]], "relaxed_in": "r²SCAN", "starting_structure": "a measured one from the Crystallography Open Database"}, "values": {"host_band_gap_eV": 2.29, "stable_charges": [0, -1], "transition_levels": [{"charges": "0/-1", "above_valence_band_eV": 0.05, "below_conduction_band_eV": 2.25, "kind": "shallow acceptor"}]}, "ground_state": {"method": "r²SCAN", "program": "our DFT code", "energy_above_hull_meV_per_atom": 0, "magnetic_order": "none"}, "notes_on_the_results": {"notes": ["VASP then ran HSE06 on two of the defect's structures and on the perfect cell, with the atoms held. Those are the states that were stable in r²SCAN or might become so, and the hybrid hasn't tested any other charge. The valence-band top is the perfect cell's highest level, moved by r²SCAN's step from its k-point to the true top, and the gap of 2.3 eV is HSE06's by our DFT code.", "As the Fermi level rises through the gap, the defect's charge goes from 0 to −1. (0/−1) is shallow: no deeper state of its hole was found, and a hydrogen-like model with a calculated band mass of 0.74 free-electron masses binds it by roughly 0.05 eV. No positive state was found to be stable in the gap.", "Counting from the valence-band top, the study from r²SCAN's energies, in the same gap, has (0/−1) shallow, about 0.05 eV from the valence-band top by a hydrogen-like model.", "At a charge of −1, it has 3 O at 1.54 Å, where B had 3 O at 1.39 Å.", "In HSE06 some of the charge is in a band at a charge of 0, so that state is left out.", "These further numbers aren't settled. A state at a charge of 0 isn't counted, since some of the charge is in a band. If it is counted, then by HSE06's own states, at 0 and −1, (0/−1) lies 0.06 eV inside the valence band. The energy of so spread a hole depends on the cell. At its one k-point, the perfect crystal's highest filled level lies 0.31 eV below the valence-band top, and the hole gains up to 0.12 eV by exchange with itself."]}, "run_times": {"this_property": ["Our DFT code, r²SCAN single point (16 atoms, 32 k-points): 8 s on 4 vCPUs (AMD EPYC).", "Our DFT code, HSE06 single point with band energies (16 atoms, 32 k-points, bands at 1 k-point): 52 s on 16 vCPUs (AMD EPYC).", "Our DFT code, r²SCAN single point with band energies (16 atoms, 81 k-points, bands at 4 k-points): 14 s on 4 vCPUs (AMD EPYC).", "Our DFT code, r²SCAN DFPT Γ-point phonons, permittivity and Born charges with their ground state (16 atoms, 50 k-points, further k-points of its own for the field's response): 59 s on 16 vCPUs (AMD EPYC).", "pydefect, finite-size charge corrections, 7 runs: 2 to 3 s each on 4 vCPUs, summing to 17 s.", "Its runs, timed or not, include those on the perfect crystal, and the semilocal search for the defect's structures."]}}